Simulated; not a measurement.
{"formula": "MgGeP2", "space_group": "I-42d", "property": "large polarons", "method": {"name": "r²SCAN, by Fröhlich's model and Feynman's solution of it, from the band masses, the Born charges and the vibrations at Γ", "program": "dft", "known_error": "In our tests on six simple semiconductors and halides, the electrons' coupling lay within 20% of the value that follows from measurements in five (listed by Devreese, arXiv:cond-mat/0004497) and was half of it in CuCl (whose measured phonon we took from memory), and holes, edges of d or f bands and compounds of Pb, Bi or Po weren't tested."}, "notes": ["Masses are in electron masses, at the polar phonons' energy from each band edge, and α is the Fröhlich coupling. The model leaves out short-range forces, which can trap a carrier whatever its α.", "Here k is in the reciprocal vectors of the cell that is given.", "The remaining notes are on the crystal's structure and ground state.", "The gap in r²SCAN is typically 20 to 30% too narrow, by our tests."], "caution": "Some of these results are doubtful; see the notes after them.", "values": {"electron_frohlich_coupling": null, "electron_polaron_binding_meV": null, "electron_polaron_mass_m_e": null, "hole_frohlich_coupling": 0.267, "hole_polaron_binding_meV": 13, "hole_polaron_mass_m_e": 0.46, "mean_longitudinal_polar_phonon_meV": 49}, "structure": {"cell": {"a": 5.766, "c": 10.611}, "sites": [["Mg", "4a", 0, 0, 0], ["Ge", "4b", 0, 0, 0.5], ["P", "8d", 0.2805, 0.25, 0.125]], "relaxed_in": "r²SCAN", "starting_structure": "a calculated one from the Materials Project"}, "ground_state": {"method": "r²SCAN", "program": "dft", "energy_above_hull_meV_per_atom": 4, "magnetic_order": "none"}, "notes_on_the_results": {"notes": ["ε∞ is 8.38 and ε₀ is 10.6, and 1/ε∞ − 1/ε₀, as a mean over directions, is 0.0253. The longitudinal polar modes that screen most lie at about 48 meV.", "Electrons, at Γ: the conductivity mass is 0.37, and α uses ⟨√m⟩² = 0.37. Summed over the polar modes, α is 0.25, and with a mean phonon of 49 meV the length √(ħ/2mω) is 14.6 Å. The polaron is bound by 12.5 meV, and its mass is 0.39. None of these numbers for the electrons counts as a value, since in r²SCAN another valley at a point near k = (0.14, 0, 1), or a flat stretch of the band, lies within 0.05 eV of their edge, and the model leaves that out.", "Holes, at Γ: the conductivity mass is 0.44, and α uses ⟨√m⟩² = 0.40. Summed over the polar modes, α is 0.27, and with a mean phonon of 49 meV the length √(ħ/2mω) is 14.0 Å. The polaron is bound by 13.2 meV, and its mass is 0.46. By direction and band, the masses run from about 0.17 to 0.51 or more, so one mass stands for them only roughly.", "Each band within 0.12 eV of an edge is calculated out to 0.4 Å⁻¹ from it, and interpolated smoothly between the calculated directions. The conductivity mass is from the carriers' mean squared speed in those bands, by Boltzmann's weights. Their kT is set to two fifths of the phonons' energy, so that a parabolic band's current would be carried at that energy.", "For the coupling and the range of masses, a band is taken as a parabola in each direction, which understates α and the polaron's mass where it flattens further out. Where it doesn't reach the phonons' energy, the parabola is fitted where it comes nearest to that, and is rough. In the coupling, a split-off band counts by its Boltzmann factor at 300 K, or is left out if it's over 0.04 eV away and flat in some direction. A polaron's mass is the conductivity mass times the factor that Feynman's whole solution gives for the ellipsoid that best fits its band."]}, "run_times": {"this_property": ["r²SCAN DFPT Γ-point phonons, permittivity and Born charges with their ground state (8 atoms, 5×5×5 k-mesh, 6×6×6 k-mesh for the field's response in a reduced basis): 3.7 min on 16 vCPUs (Intel Xeon).", "r²SCAN single point with band energies, 3 runs (8 atoms, 75 k-points): from 6 s (bands at 10 k-points) to 21 s (bands at 49 k-points) on 4 vCPUs (Intel Xeon), summing to 34 s.", "Together these used 61 vCPU-minutes."]}}